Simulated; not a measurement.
{"formula": "Ir4Si5", "space_group": "P2_1/m", "property": "shifts of the vibrations at Γ with pressure", "method": {"name": "harmonic modes at Γ, from force constants by perturbation theory in r²SCAN, in cells with 2% less and more volume, with the shape and atoms relaxed", "program": "The DFT code, with our own scripts for the modes and their slopes", "known_error": "In our only test on a metal, Sb, the slope was nearly twice the measured one, while in 14 insulators without moments, half of 62 measured slopes, all under 10 cm⁻¹ per GPa, were met within 0.4."}, "notes": ["A Grüneisen parameter is −d ln ν/d ln V, and a slope is that times the frequency over the bulk modulus, both at zero pressure and 0 K.", "In our tests, two codes' Grüneisen parameters differed by up to 0.15 for lines above 170 cm⁻¹, and mostly by up to 0.4 for those from 90 to 150, and none under 90 was compared. For a line near 90 cm⁻¹ that pressure softens fast, they were −5.9 and −4.4.", "In our tests on 20 non-magnetic metals in r²SCAN, 1.5 times the k-points along each axis changed the highest line's Grüneisen parameter by 3% or less in 18, and by 10 and 14% in the other two.", "The cell's angles change too, so the axes' changes needn't add up to the volume's.", "The k-points can move a metal's low modes far: in our tests a denser mesh raised one by half in one metal, and made a large imaginary one real in another.", "The values leave out spin–orbit coupling."], "caution": "Some of these results are doubtful; see the notes after them.", "values": {"highest_mode_slope_cm-1_per_GPa": 2.4, "highest_mode_gruneisen_parameter": 1.07, "least_gruneisen_parameter_of_modes_from_50_cm-1": 1.07, "modes": [{"frequency_cm-1": 60, "symmetry": "Au", "allowed_in": "infrared", "gruneisen_parameter": 2.7, "slope_cm-1_per_GPa": 0.7, "kinetic_energy_and_motion": "Ir 91%"}, {"frequency_cm-1": 61, "symmetry": "Bg", "allowed_in": "Raman", "gruneisen_parameter": 1.8, "slope_cm-1_per_GPa": 0.5, "kinetic_energy_and_motion": "Ir 89%"}, {"frequency_cm-1": 66, "symmetry": "Ag", "allowed_in": "Raman", "gruneisen_parameter": 2.5, "slope_cm-1_per_GPa": 0.7, "kinetic_energy_and_motion": "Ir 90%"}, {"frequency_cm-1": 71, "symmetry": "Bu", "allowed_in": "infrared", "gruneisen_parameter": 2.1, "slope_cm-1_per_GPa": 0.7, "kinetic_energy_and_motion": "Ir 92%"}, {"frequency_cm-1": 78, "symmetry": "Au", "allowed_in": "infrared", "gruneisen_parameter": 1.7, "slope_cm-1_per_GPa": 0.6, "kinetic_energy_and_motion": "Ir 96%"}, {"frequency_cm-1": 91, "symmetry": "Bu", "allowed_in": "infrared", "gruneisen_parameter": 2.3, "slope_cm-1_per_GPa": 1.0, "kinetic_energy_and_motion": "Ir 95%"}, {"frequency_cm-1": 97, "symmetry": "Bg", "allowed_in": "Raman", "gruneisen_parameter": 2.4, "slope_cm-1_per_GPa": 1.1, "kinetic_energy_and_motion": "Ir 99%"}, {"frequency_cm-1": 99, "symmetry": "Ag", "allowed_in": "Raman", "gruneisen_parameter": 1.6, "slope_cm-1_per_GPa": 0.7, "kinetic_energy_and_motion": "Ir 97%"}, {"frequency_cm-1": 109, "symmetry": "Bg", "allowed_in": "Raman", "gruneisen_parameter": 2.6, "slope_cm-1_per_GPa": 1.3, "kinetic_energy_and_motion": "Ir 94%"}, {"frequency_cm-1": 117, "symmetry": "Bg", "allowed_in": "Raman", "gruneisen_parameter": 2.0, "slope_cm-1_per_GPa": 1.1, "kinetic_energy_and_motion": "Ir 94%"}, {"frequency_cm-1": 118, "symmetry": "Au", "allowed_in": "infrared", "gruneisen_parameter": 2.0, "slope_cm-1_per_GPa": 1.1, "kinetic_energy_and_motion": "Ir 94%"}, {"frequency_cm-1": 131, "symmetry": "Ag", "allowed_in": "Raman", "gruneisen_parameter": 2.0, "slope_cm-1_per_GPa": 1.2, "kinetic_energy_and_motion": "Ir 94%"}, {"frequency_cm-1": 140, "symmetry": "Bu", "allowed_in": "infrared", "gruneisen_parameter": 1.9, "slope_cm-1_per_GPa": 1.2, "kinetic_energy_and_motion": "Ir 93%"}, {"frequency_cm-1": 147, "symmetry": "Ag", "allowed_in": "Raman", "gruneisen_parameter": 1.3, "slope_cm-1_per_GPa": 0.9, "kinetic_energy_and_motion": "Ir 99%"}, {"frequency_cm-1": 148, "symmetry": "Ag", "allowed_in": "Raman", "gruneisen_parameter": 2.1, "slope_cm-1_per_GPa": 1.4, "kinetic_energy_and_motion": "Ir 96%"}, {"frequency_cm-1": 153, "symmetry": "Bu", "allowed_in": "infrared", "gruneisen_parameter": 1.1, "slope_cm-1_per_GPa": 0.8, "kinetic_energy_and_motion": "Ir 97%"}, {"frequency_cm-1": 177, "symmetry": "Ag", "allowed_in": "Raman", "gruneisen_parameter": 1.73, "slope_cm-1_per_GPa": 1.4, "kinetic_energy_and_motion": "Ir 98%"}, {"frequency_cm-1": 181, "symmetry": "Ag", "allowed_in": "Raman", "gruneisen_parameter": 1.44, "slope_cm-1_per_GPa": 1.2, "kinetic_energy_and_motion": "Ir 94%"}, {"frequency_cm-1": 184, "symmetry": "Bu", "allowed_in": "infrared", "gruneisen_parameter": 1.84, "slope_cm-1_per_GPa": 1.6, "kinetic_energy_and_motion": "Ir 94%"}, {"frequency_cm-1": 195, "symmetry": "Bu", "allowed_in": "infrared", "gruneisen_parameter": 1.58, "slope_cm-1_per_GPa": 1.4, "kinetic_energy_and_motion": "Ir 98%"}, {"frequency_cm-1": 195, "symmetry": "Ag", "allowed_in": "Raman", "gruneisen_parameter": 1.63, "slope_cm-1_per_GPa": 1.5, "kinetic_energy_and_motion": "Ir 98%"}, {"frequency_cm-1": 245, "symmetry": "Ag", "allowed_in": "Raman", "gruneisen_parameter": 1.36, "slope_cm-1_per_GPa": 1.5, "kinetic_energy_and_motion": "Si 91%; stretches Ir–Si"}, {"frequency_cm-1": 247, "symmetry": "Bu", "allowed_in": "infrared", "gruneisen_parameter": 1.33, "slope_cm-1_per_GPa": 1.5, "kinetic_energy_and_motion": "Si 88%; stretches Ir–Si"}, {"frequency_cm-1": 255, "symmetry": "Bu", "allowed_in": "infrared", "gruneisen_parameter": 1.75, "slope_cm-1_per_GPa": 2.1, "kinetic_energy_and_motion": "Si 91%; stretches Ir–Si"}, {"frequency_cm-1": 272, "symmetry": "Bu", "allowed_in": "infrared", "gruneisen_parameter": 1.6, "slope_cm-1_per_GPa": 2.0, "kinetic_energy_and_motion": "Si 89%; stretches Ir–Si"}, {"frequency_cm-1": 272, "symmetry": "Au", "allowed_in": "infrared", "gruneisen_parameter": 2.46, "slope_cm-1_per_GPa": 3.1, "kinetic_energy_and_motion": "Si 95%; stretches Ir–Si"}, {"frequency_cm-1": 274, "symmetry": "Bg", "allowed_in": "Raman", "gruneisen_parameter": 2.49, "slope_cm-1_per_GPa": 3.1, "kinetic_energy_and_motion": "Si 95%; stretches Ir–Si"}, {"frequency_cm-1": 277, "symmetry": "Ag", "allowed_in": "Raman", "gruneisen_parameter": 1.69, "slope_cm-1_per_GPa": 2.1, "kinetic_energy_and_motion": "Si 97%; stretches Ir–Si"}, {"frequency_cm-1": 293, "symmetry": "Au", "allowed_in": "infrared", "gruneisen_parameter": 1.21, "slope_cm-1_per_GPa": 1.6, "kinetic_energy_and_motion": "Si 88%; stretches Ir–Si"}, {"frequency_cm-1": 305, "symmetry": "Au", "allowed_in": "infrared", "gruneisen_parameter": 1.89, "slope_cm-1_per_GPa": 2.6, "kinetic_energy_and_motion": "Si 90%; stretches Ir–Si"}, {"frequency_cm-1": 312, "symmetry": "Bg", "allowed_in": "Raman", "gruneisen_parameter": 2.04, "slope_cm-1_per_GPa": 2.9, "kinetic_energy_and_motion": "Si 95%; stretches Ir–Si"}, {"frequency_cm-1": 327, "symmetry": "Au", "allowed_in": "infrared", "gruneisen_parameter": 1.81, "slope_cm-1_per_GPa": 2.7, "kinetic_energy_and_motion": "Si 98%; stretches Ir–Si"}, {"frequency_cm-1": 334, "symmetry": "Ag", "allowed_in": "Raman", "gruneisen_parameter": 1.46, "slope_cm-1_per_GPa": 2.2, "kinetic_energy_and_motion": "Si 96%; stretches Ir–Si"}, {"frequency_cm-1": 336, "symmetry": "Bu", "allowed_in": "infrared", "gruneisen_parameter": 1.72, "slope_cm-1_per_GPa": 2.7, "kinetic_energy_and_motion": "Si 96%; stretches Ir–Si"}, {"frequency_cm-1": 343, "symmetry": "Ag", "allowed_in": "Raman", "gruneisen_parameter": 1.3, "slope_cm-1_per_GPa": 2.1, "kinetic_energy_and_motion": "Si 97%; stretches Ir–Si"}, {"frequency_cm-1": 345, "symmetry": "Bg", "allowed_in": "Raman", "gruneisen_parameter": 1.76, "slope_cm-1_per_GPa": 2.8, "kinetic_energy_and_motion": "Si 94%; stretches Ir–Si"}, {"frequency_cm-1": 353, "symmetry": "Bu", "allowed_in": "infrared", "gruneisen_parameter": 1.67, "slope_cm-1_per_GPa": 2.7, "kinetic_energy_and_motion": "Si 95%; stretches Ir–Si"}, {"frequency_cm-1": 359, "symmetry": "Bg", "allowed_in": "Raman", "gruneisen_parameter": 1.18, "slope_cm-1_per_GPa": 1.9, "kinetic_energy_and_motion": "Si 96%"}, {"frequency_cm-1": 367, "symmetry": "Ag", "allowed_in": "Raman", "gruneisen_parameter": 1.49, "slope_cm-1_per_GPa": 2.5, "kinetic_energy_and_motion": "Si 99%; stretches Ir–Si"}, {"frequency_cm-1": 370, "symmetry": "Ag", "allowed_in": "Raman", "gruneisen_parameter": 1.64, "slope_cm-1_per_GPa": 2.8, "kinetic_energy_and_motion": "Si 97%; stretches Ir–Si"}, {"frequency_cm-1": 371, "symmetry": "Bu", "allowed_in": "infrared", "gruneisen_parameter": 1.13, "slope_cm-1_per_GPa": 1.9, "kinetic_energy_and_motion": "Si 98%; stretches Ir–Si"}, {"frequency_cm-1": 399, "symmetry": "Ag", "allowed_in": "Raman", "gruneisen_parameter": 1.64, "slope_cm-1_per_GPa": 3.0, "kinetic_energy_and_motion": "Si 93%; stretches Ir–Si"}, {"frequency_cm-1": 399, "symmetry": "Bu", "allowed_in": "infrared", "gruneisen_parameter": 1.81, "slope_cm-1_per_GPa": 3.3, "kinetic_energy_and_motion": "Si 93%; stretches Ir–Si"}, {"frequency_cm-1": 413, "symmetry": "Bu", "allowed_in": "infrared", "gruneisen_parameter": 1.16, "slope_cm-1_per_GPa": 2.2, "kinetic_energy_and_motion": "Si 98%"}, {"frequency_cm-1": 415, "symmetry": "Ag", "allowed_in": "Raman", "gruneisen_parameter": 1.26, "slope_cm-1_per_GPa": 2.4, "kinetic_energy_and_motion": "Si 100%"}, {"frequency_cm-1": 430, "symmetry": "Bu", "allowed_in": "infrared", "gruneisen_parameter": 1.39, "slope_cm-1_per_GPa": 2.7, "kinetic_energy_and_motion": "Si 96%; stretches Ir–Si"}, {"frequency_cm-1": 439, "symmetry": "Ag", "allowed_in": "Raman", "gruneisen_parameter": 1.44, "slope_cm-1_per_GPa": 2.9, "kinetic_energy_and_motion": "Si 99%; stretches Ir–Si"}, {"frequency_cm-1": 439, "symmetry": "Au", "allowed_in": "infrared", "gruneisen_parameter": 1.38, "slope_cm-1_per_GPa": 2.8, "kinetic_energy_and_motion": "Si 94%; stretches Ir–Si"}, {"frequency_cm-1": 443, "symmetry": "Bg", "allowed_in": "Raman", "gruneisen_parameter": 1.37, "slope_cm-1_per_GPa": 2.8, "kinetic_energy_and_motion": "Si 95%"}, {"frequency_cm-1": 481, "symmetry": "Ag", "allowed_in": "Raman", "gruneisen_parameter": 1.12, "slope_cm-1_per_GPa": 2.5, "kinetic_energy_and_motion": "Si 95%; stretches Ir–Si"}, {"frequency_cm-1": 486, "symmetry": "Bu", "allowed_in": "infrared", "gruneisen_parameter": 1.07, "slope_cm-1_per_GPa": 2.4, "kinetic_energy_and_motion": "Si 96%; stretches Ir–Si"}], "bulk_modulus_GPa": 218, "percent_change_of_axes_for_1_percent_of_volume": {"a": 0.35, "b": 0.36, "c": 0.3}}, "structure": {"cell": {"a": 5.912, "b": 3.622, "c": 12.376, "beta": 100.14}, "sites": [["Ir", "2e", 0.1043, 0.25, 0.2733], ["Ir", "2e", 0.2177, 0.25, 0.0489], ["Ir", "2e", 0.2948, 0.25, 0.7306], ["Ir", "2e", 0.2995, 0.25, 0.5009], ["Si", "2e", 0.0296, 0.25, 0.8583], ["Si", "2e", 0.4677, 0.25, 0.2246], ["Si", "2e", 0.4944, 0.25, 0.922], ["Si", "2e", 0.6438, 0.25, 0.6371], ["Si", "2e", 0.8917, 0.25, 0.4256]], "relaxed_in": "r²SCAN", "starting_structure": "a calculated one from the Materials Project"}, "ground_state": {"method": "r²SCAN", "program": "dft", "energy_above_hull_meV_per_atom": 0, "magnetic_order": "none"}, "notes_on_the_results": {"notes": ["If it's really a metal, free electrons largely hide the infrared lines.", "A separate calculation of its harmonic spectrum, by frozen waves, found no imaginary mode at its own wavevectors.", "The remaining notes are on the crystal's structure and ground state.", "Learned potentials relaxed some other structures of this formula and put them higher, and DFT didn't calculate them, so one may still be lower."]}, "run_times": {"this_property": ["r²SCAN relaxation in a fixed cell, 7 runs (18 atoms, 336 k-points): from 32 s (4 steps) to 55 s (5 steps) on 16 vCPUs (AMD EPYC), summing to 5.1 min.", "r²SCAN DFPT Γ-point phonons with their ground state, 3 runs (18 atoms, 336 k-points): 50 to 82 min each on 16 vCPUs (AMD EPYC), summing to 3.3 h.", "Together these used 54 vCPU-hours."]}}